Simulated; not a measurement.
{"formula": "LiEuPS4", "space_group": "I4_1/acd", "property": "lattice thermal conductivity", "of": {"temperature_K": 300}, "method": {"name": "the phonons' Boltzmann equation with three-phonon, four-phonon and isotope scattering but none by spins, and wave-like tunnelling between branches, on forces from r²SCAN", "program": "The DFT code, phono3py 4.13 and FourPhonon 1.3, with our own scripts for the force constants", "known_error": "In our test of r²SCAN near 300 K on 44 crystals that are bonded in three dimensions, it lay typically 13% above single crystals' measured values and 50% above polycrystals', and one in ten was off by a factor of 2. None of those was a metal or a magnet, or held hydrogen."}, "notes": ["The conductivity is a mean over directions, for the perfect lattice as it is at 0 K, whether or not that survives to this temperature.", "The force constants were fitted to the forces in 26 randomly displaced supercells, with Born charges found by perturbation theory with PBEsol+U, on the crystal as relaxed in that, with a U of 8.8 eV on Eu.", "The forces are those of the ferromagnetic state that was calculated, at 0 K. Heat that the spins carry is left out, and so is their scattering of phonons. That scattering would lower the lattice's part, above all where the spins are disordered. In our test at 300 K, MnF₂, MnO and MnTe, and NiO and Fe₂O₃ with a U, came out at 0.7 to 1.4 times their measured conductivities, but Cr₂O₃ at 3.4 times.", "The strongest bonds set the cubic forces' share, which says little of a loosely held atom.", "The carriers' medians are weighted by the heat that each mode carries, and that of the free path needn't be the product of the other two. These medians follow whichever modes still carry the heat, so more scattering can raise them.", "Branches are counted from the lowest at each wavevector.", "The phonons' mesh has 150 wavevectors, and a listed mode's share of the heat is that of all its equivalent wavevectors together. The modes nearest Γ also stand for the longer waves that the mesh misses, so their shares, and those of the lowest frequencies, depend on the mesh.", "Tunnelling between branches is in the conductivity, and is left out of the shares of the heat and of the medians.", "An element's sites are numbered in the order in which the structure lists them.", "The heat capacity and the diffusivity too are the vibrations' alone.", "Wavevectors q are in the reciprocal axes of the conventional cell.", "The remaining notes are on the crystal's structure and ground state.", "r²SCAN can make the volume of a compound of divalent Eu 5% too small.", "r²SCAN puts europium's filled 4f states too high, so the real gap may be much wider than r²SCAN's.", "r²SCAN can choose the wrong magnetic order, or give one to a crystal that really has none."], "caution": "The crystal's structure or ground state is in some doubt; see the notes after the results.", "values": {"conductivity_W_per_m_K": 1.2, "conductivity_by_axis_W_per_m_K": {"a": 1.3, "b": 1.3, "c": 0.97}, "isotopically_pure_conductivity_W_per_m_K": 1.2, "conductivity_in_100_nm_grains_W_per_m_K": 0.79, "conductivity_by_axis_within_one_100_nm_grain_W_per_m_K": {"a": 0.88, "b": 0.88, "c": 0.6}, "frequency_below_which_heat_is_carried_in_100_nm_grains_cm-1": {"50%": 30, "90%": 101}, "percent_of_heat_by_the_lowest_three_branches_in_100_nm_grains": 67, "lattice_thermal_diffusivity_mm2_per_s": 0.8, "isochoric_heat_capacity_MJ_per_m3_K": 1.53, "heat_carriers": {"median_free_path_nm": 59, "median_speed_km_per_s": 2.0, "median_lifetime_ps": 20, "percent_of_heat_capacity_that_carries_half_the_heat": 0.22}, "frequency_below_which_heat_is_carried_cm-1": {"50%": 24, "90%": 63}, "percent_of_heat_by_frequency_cm-1": {"0 to 20": 32, "20 to 40": 48, "40 to 60": 9, "60 to 80": 3, "80 to 100": 2, "100 to 120": 2, "over 120": 4}, "percent_of_heat_by_branch": {"1": 32, "2": 22, "3": 25, "4": 1, "5": 5, "6": 1, "7 to 168": 14}, "modes_that_carry_the_most_heat": [{"branch": 1, "at": "q = (1/5, 0, 0)", "equivalent_wavevectors": 4, "frequency_cm-1": 12, "speed_km_per_s": 2.0, "lifetime_ps": 190, "percent_of_heat": 12.1}, {"branch": 3, "at": "q = (1/5, 0, 0)", "equivalent_wavevectors": 4, "frequency_cm-1": 23, "speed_km_per_s": 3.8, "lifetime_ps": 33, "percent_of_heat": 7.2}, {"branch": 3, "at": "q = (1/5, 0, 1/3)", "equivalent_wavevectors": 8, "frequency_cm-1": 30, "speed_km_per_s": 3.4, "lifetime_ps": 20, "percent_of_heat": 5.8}, {"branch": 3, "at": "q = (0, 0, 1/3)", "equivalent_wavevectors": 2, "frequency_cm-1": 22, "speed_km_per_s": 3.8, "lifetime_ps": 45, "percent_of_heat": 4.8}, {"branch": 2, "at": "q = (1/5, 0, 0)", "equivalent_wavevectors": 4, "frequency_cm-1": 13, "speed_km_per_s": 2.1, "lifetime_ps": 61, "percent_of_heat": 4.3}, {"branch": 1, "at": "q = (1/5, 0, 1/3)", "equivalent_wavevectors": 8, "frequency_cm-1": 17, "speed_km_per_s": 2.0, "lifetime_ps": 42, "percent_of_heat": 4.3}, {"branch": 2, "at": "q = (1/5, 0, 1/3)", "equivalent_wavevectors": 8, "frequency_cm-1": 18, "speed_km_per_s": 2.1, "lifetime_ps": 37, "percent_of_heat": 4.2}, {"branch": 3, "at": "q = (1/5, 1/5, 0)", "equivalent_wavevectors": 4, "frequency_cm-1": 31, "speed_km_per_s": 3.4, "lifetime_ps": 21, "percent_of_heat": 3.2}], "heat_capacity_weighted_anharmonic_linewidth_percent_of_frequency": 3.4, "cubic_forces_at_classical_thermal_displacements_percent_of_harmonic": 19, "four_phonon_percent_of_heat_carrying_phonons_scattering": 7, "tunnelling_percent_of_conductivity": 16}, "structure": {"origin_choice": 2, "cell": {"a": 11.451, "c": 19.928}, "sites": [["Li", "16e", 0.2168, 0, 0.25], ["Eu", "8a", 0, 0.25, 0.375], ["Eu", "8b", 0, 0.25, 0.125], ["P", "16e", 0.4658, 0, 0.25], ["S", "32g", 0.0669, 0.0027, 0.3347], ["S", "32g", 0.101, 0.1162, 0.5025]], "relaxed_in": "r²SCAN", "starting_structure": "a measured one from the Crystallography Open Database"}, "ground_state": {"method": "r²SCAN", "program": "dft", "energy_above_hull_meV_per_atom": 0, "magnetic_order": "ferromagnetic", "kind_of_order_is_decided_in_this_method": false}, "notes_on_the_results": {"notes": ["The conductivity would be 7% higher without four-phonon scattering, and 1% higher in the relaxation-time approximation.", "Our own correction for the longest sound waves, which phono3py's mesh samples poorly, gives 19% of the conductivity.", "The grains' walls are taken to scatter every phonon. The conductivity in grains includes 0.19 W/(m K) of tunnelling, which was calculated again with the walls' scattering added to the modes' widths. The values by axis within one grain include tunnelling.", "Tunnelling isn't calculated again for the mean values without four-phonon scattering and with one isotope of each element, but is held at 0.19 W/(m K).", "By the fitted force constants, the lowest optical mode at Γ is 42 cm⁻¹, moving the atoms mostly perpendicular to c, with 75% of its kinetic energy on Eu (42% on Eu1 and 33% on Eu2) and 20% on S (13% on S1); and the lowest mode of the waves that double the cell, at the zone-boundary point q = (0, 0, 1), is 28 cm⁻¹, moving the atoms mostly perpendicular to c, with 60% of its kinetic energy on Eu (35% on Eu1 and 25% on Eu2) and 31% on S (16% on S2 and 15% on S1). Under 40 cm⁻¹ the fit can be off by tens of cm⁻¹, and can hide a weak instability. A mode can be low because its atoms are heavy, so these shares needn't show which atom is held most loosely.", "A separate calculation of its harmonic spectrum, by frozen waves, found no imaginary mode at its own wavevectors.", "The remaining notes are on the crystal's structure and ground state.", "The magnetic order is undecided, since the lowest states are too close to rank with confidence."]}, "run_times": {"this_property": ["Drawing of randomly displaced supercells: 7 s on 4 vCPUs (Intel Xeon).", "r²SCAN single point, 30 runs (spin-polarised): from 2.1 min (280 atoms, 1 k-point) to 12 min (280 atoms, 4 k-points) on 16 vCPUs, summing to 2.1 h.", "PBEsol+U single point (56 atoms, 2×2×2 k-mesh, spin-polarised): 27 s on 4 vCPUs (Intel Xeon).", "PBEsol+U single point (56 atoms, 32 k-points, spin-polarised): 44 s on 16 vCPUs (Intel Xeon).", "PBEsol+U relaxation (56 atoms, 2×2×2 k-mesh, spin-polarised, 5 steps): 27 s on 16 vCPUs (AMD EPYC).", "PBEsol+U single point with band energies, 3 runs (56 atoms, 32 k-points, spin-polarised): from 45 s (bands at 14 k-points) to 69 s (bands at 31 k-points) on 16 vCPUs (AMD EPYC), summing to 2.8 min.", "PBEsol+U DFPT permittivity and Born charges with their ground state (56 atoms, 16 k-points, further k-points of its own for the field's response, spin-polarised): 2.1 min on 16 vCPUs (AMD EPYC).", "phono3py and FourPhonon, phonon Boltzmann transport with three-phonon scattering and randomly sampled four-phonon processes, after a fit of force constants to given forces (56 atoms, 150 three-phonon q-points): 10 min on 16 vCPUs (AMD EPYC).", "Together these used 39 vCPU-hours."]}}